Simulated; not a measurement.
{"formula": "Ir3AuBi8", "space_group": "R-3", "property": "relaxed structure and formation energy", "method": {"name": "r²SCAN+rVV10", "program": "dft"}, "notes": ["A learned potential took the relaxation's first steps, and DFT finished it. No distortion of lower symmetry was looked for, except any that an order of spins or orbitals brings, so the crystal may be unstable against one.", "The hull is built from a list of measured and predicted phases of these elements, in the same method. Most of those were relaxed by a learned potential and then loosely by DFT, which in a few left the potential's cell as it was.", "In our tests the cohesive energies of 22 transition metals missed by 0.4 eV per atom on average, and a compound carries its elements' errors in proportion.", "Without spin–orbit coupling, which lowers free atoms of Tl, Pb, Bi and Po, the cohesive energy is too high.", "The states at the Fermi level are averaged over about 0.1 eV.", "A label such as Bi1 counts that element's sites, in the structure's order.", "The formation energy is relative to fcc Ir, fcc Au and rhombohedral Bi.", "Our list of phases has no other structure of this formula, so none was compared."], "values": {"formation_energy_eV_per_atom": 0.008, "energy_above_hull_meV_per_atom": 58, "cohesive_energy_eV_per_atom": 3.91, "band_gap_eV": 0.0, "states_at_fermi_level_per_eV_per_atom": 0.62, "unenhanced_sommerfeld_coefficient_mJ_per_K2_per_mol_of_atoms": 1.46, "density_g_per_cm3": 13.36, "volume_Å3_per_atom": 25.34, "magnetic_order": "none", "formation_energy_with_spin_orbit_eV_per_atom": 0.054, "band_gap_with_spin_orbit_eV": 0.0, "states_at_fermi_level_with_spin_orbit_per_eV_per_atom": 0.7, "dimensions_of_bonding": 3, "is_polar": false, "nearest_neighbours_Å": {"Ir–Bi": 2.69, "Au–Bi": 2.92}, "neighbours": {"Ir": "6 Bi (2 at 2.69, 2 at 2.72 and 2 at 2.80 Å) [octahedron, angles 85 to 95°]", "Au": "6 Bi at 2.92 Å [octahedron, angles 82 to 98°]", "Bi1": "3 Ir at 2.80 Å and 1 Bi at 3.00 Å", "Bi2": "2 Ir at 2.69 and 2.72 Å, 1 Au at 2.92 Å and 1 Bi at 3.01 Å"}, "lowest_mixture_of_other_formulas": [{"formula": "IrBi3", "space_group": "Im-3", "share_of_atoms": 0.667, "formation_energy_eV_per_atom": -0.052, "structure_is_by_analogy": true}, {"formula": "IrBi2", "space_group": "P2_1/c", "share_of_atoms": 0.25, "formation_energy_eV_per_atom": -0.06, "structure_is_from": "the Materials Project"}, {"formula": "Au", "share_of_atoms": 0.083}], "energy_above_that_mixture_meV_per_atom": 58}, "structure": {"cell": {"a": 9.615, "c": 11.393}, "sites": [["Ir", "9d", 0.5, 0, 0.5], ["Au", "3b", 0, 0, 0.5], ["Bi", "6c", 0, 0, 0.1318], ["Bi", "18f", 0.005, 0.2665, 0.6266]], "relaxed_in": "r²SCAN+rVV10", "before_relaxation": {"source": "a calculated one, made by putting other elements into a structure from the Materials Project or the Crystallography Open Database and relaxing it with the learned potential PET-OMat", "space_group": "R-3", "cell": {"a": 9.673, "c": 11.647}, "sites": [["Ir", "9d", 0.5, 0, 0.5], ["Au", "3b", 0, 0, 0.5], ["Bi", "6c", 0, 0, 0.1299], ["Bi", "18f", 0.0056, 0.2644, 0.6271]]}}, "notes_on_the_results": {"notes": ["The values with spin–orbit coupling rest on a further run, with no atom moved. All the others leave it out. In our tests on four compounds of Pb, formation energies lay 0.12 eV per atom below measured enthalpies on average without the coupling, and 0.03 below with it. The coupling's change in the states at the Fermi level is only rough, above all near a band's edge, since its tetrahedra aren't corrected for the bands' curvature.", "No lower state came from starting with parallel or opposed spins."], "on_the_method": {"known_error": "On compounds with a large volume per atom in our tests, it missed measured formation enthalpies by 0.06 eV per atom and volumes by 1.7% on average. Its competing phases and elements may have used any of our builds. Put on one zero, their energies agreed within 0.13 meV per atom in nine of ten, but about one magnetic run in fifty ended in another state."}}, "run_times": {"relaxation_and_ground_state": ["The learned potential PET-MAD, first guess at the structure, which DFT may not use (12 atoms): 9 s on 4 vCPUs (Intel Xeon).", "r²SCAN+rVV10 single point, 3 runs (12 atoms): from 12 s (108 k-points, light settings) to 18 s (128 k-points, light settings) on 4 vCPUs (AMD EPYC), summing to 47 s.", "r²SCAN+rVV10 single point, 7 runs: from 8 s (12 atoms, 275 k-points) to 47 s (24 atoms, 4×4×4 k-mesh, spin-polarised, light settings) on 16 vCPUs (AMD EPYC), summing to 1.9 min.", "r²SCAN+rVV10 relaxation (12 atoms, 128 k-points, 6 steps): 16 s on 16 vCPUs (AMD EPYC).", "r²SCAN+rVV10 single point with band energies (12 atoms, 160 k-points, bands at 136 k-points): 19 s on 16 vCPUs (AMD EPYC).", "r²SCAN+rVV10 single point with density of states (12 atoms, 54 k-points, 432-point k-mesh for the density of states): 9 s on 16 vCPUs (AMD EPYC).", "r²SCAN+rVV10+SOC single point with density of states (12 atoms, 54 k-points, 432-point k-mesh for the density of states): 36 s on 16 vCPUs (AMD EPYC).", "Together these used 55 vCPU-minutes."]}}